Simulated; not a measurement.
{"material": "amorphous Ta₈₀Hf₂₀ oxide", "family": "amorphous high-κ oxides", "design": {"base": "Ta", "second": "Hf", "second_percent": 20, "third": null, "third_percent": 0, "fourth": null, "fourth_percent": 0, "nitrogen": 0}, "nominal_atomic_percent": {"Hf": 5.88, "O": 70.59, "Ta": 23.53}, "method": "One cell of this glass, which learned potentials quenched from the melt and DFT then relaxed. One cell's values scatter about the glass's. Springs kept the hot anions from pairing. So fast a quench leaves more disorder than a real glass has, and the composition may really crystallise or unmix. VASP then calculated the cells in r²SCAN+rVV10 at one k-point, without spin. A cell counts as relaxed if no force is over 0.15 eV/Å. A learned potential proposes how the ions follow a strain or a field, and directions in which it slides are pinned. That can leave one cell's modulus a fifth too high. The moduli are Voigt's averages, an upper bound. Neighbours are counted within 1.32 times the cation's usual distance to its three nearest anions, and their means are over the cations. The mean bond length averages each kind of bond's median. The formation energy is from the elements' crystals and molecules, whose runs had their own cutoff and k-meshes, with no correction. The electrons' responses are plain r²SCAN's. The spectrum is of independent electrons on a finer mesh, with the empty bands raised by HSE06's shift. Tauc's line is fitted where α is 30,000 to 200,000 per cm, and no gap is given where it ends well below the cells' lowest transitions. The index is at 633 nm, from ε∞ in a finite field, with that spectrum's dispersion.", "check_against_measurements": {"summary": "Against measurements on dense films and bulk glasses of oxides and oxynitrides, this method's mean error, and its root-mean-square error in a change, were: density 1% low and 5% (45 cases); Young's modulus 18% low and 21% (29 cases); index 1% high and 3% (34 cases); dielectric constant κ 3% low and 37% (76 cases); Tauc gap 13% low and 23% (31 cases, and 1 with no value). Over amorphous materials of all sorts, they were 1% high and 2% for 50 bond lengths, and 1% high and 13% for 53 coordination numbers. No formation energy or thermal conductivity was compared.", "properties": {"density": {"bar": "met", "least_change_taken_as_resolved": "12%"}, "Young's modulus": {"bar": "missed, with an error in a change of 21% (23% among films), against a bar of 11% and 64% for predicting no change", "least_change_taken_as_resolved": "26%"}, "refractive index": {"bar": "missed, with an error in a change of 4.1% among films, against a bar of 3.5% and 19% for predicting no change", "least_change_taken_as_resolved": "7%"}, "dielectric constant κ": {"bar": "missed, with an error in a change of 37% (45% among films), against a bar of 15% and 90% for predicting no change", "least_change_taken_as_resolved": "57%"}, "Tauc gap": {"bar": "missed, with an error in a change of 23%, against a bar of 9% and 39% for predicting no change", "least_change_taken_as_resolved": "26%"}, "mean bond length": {"bar": "missed, with an error in a change of 2.7% among films, against a bar of 2% and 22% for predicting no change", "least_change_taken_as_resolved": "4%"}, "mean coordination number": {"bar": "missed, with an error in a change of 13% (15% among films), against a bar of 10% and 69% for predicting no change", "least_change_taken_as_resolved": "17%"}}}, "atoms_in_the_cell": {"Hf": 6, "O": 72, "Ta": 24}, "density_g_per_cm3": 7.91, "youngs_modulus_gpa": 91.093, "mean_coordination": 5.7, "mean_bond_length_angstrom": 1.993, "formation_energy_ev_per_atom": -3.125, "static_dielectric_constant": 16.676, "refractive_index": 2.1, "tauc_gap_ev": 4.623, "bulk_modulus_gpa": 69.234, "shear_modulus_gpa": 35.563, "electronic_dielectric_constant": 4.237, "hse06_gap_between_levels_at_gamma_ev": 4.596, "failures": [], "structure_from_the_learned_potential": {"cubic_cell_side_angstrom": 11.26, "positions_angstrom": {"Hf": [[3.27, 0.386, 6.581], [10.499, 0.626, 9.163], [5.419, 7.042, 2.237], [1.58, 3.639, 4.662], [7.624, 4.691, 8.466], [2.486, 4.14, 10.541]], "O": [[5.85, 8.38, 6.528], [9.631, 1.044, 5.319], [8.825, 10.678, 9.394], [2.967, 9.831, 10.924], [0.526, 11.01, 10.272], [8.922, 7.671, 5.965], [8.652, 3.963, 6.624], [3.588, 6.571, 2.326], [5.357, 6.509, 0.187], [10.268, 8.396, 8.423], [1.656, 5.557, 9.227], [8.261, 10.029, 6.723], [7.293, 6.606, 9.124], [9.671, 1.448, 1.873], [4.301, 3.781, 0.09], [8.444, 1.539, 7.686], [6.444, 3.297, 5.081], [3.796, 1.536, 8.236], [8.76, 5.382, 4.132], [3.092, 10.092, 7.948], [8.038, 10.797, 1.307], [6.92, 1.094, 10.34], [1.495, 7.868, 0.954], [6.354, 3.103, 8.047], [5.242, 8.962, 9.732], [5.19, 0.898, 3.018], [5.066, 8.999, 2.131], [1.107, 10.383, 1.874], [2.9, 10.278, 3.527], [1.851, 4.844, 6.296], [7.632, 8.414, 0.212], [5.354, 3.91, 2.602], [0.352, 0.637, 3.922], [3.285, 3.021, 3.878], [4.591, 4.98, 6.762], [10.712, 5.872, 10.444], [7.104, 5.862, 6.645], [6.864, 4.31, 10.332], [1.846, 5.106, 0.85], [10.403, 9.053, 0.368], [3.355, 6.976, 5.904], [2.005, 1.965, 6.01], [10.716, 10.839, 7.311], [1.383, 8.283, 9.657], [0.755, 3.153, 10.575], [4.557, 10.592, 5.414], [9.387, 4.306, 1.091], [3.766, 7.139, 8.617], [10.874, 6.238, 2.29], [0.124, 8.785, 5.492], [6.493, 9.724, 4.135], [5.953, 10.949, 7.745], [8.642, 2.82, 3.936], [7.067, 2.59, 1.222], [1.543, 10.839, 5.73], [1.263, 7.075, 7.304], [1.522, 8.048, 3.676], [5.804, 6.664, 4.196], [8.514, 7.625, 2.461], [9.282, 3.969, 9.264], [10.281, 9.674, 3.08], [1.793, 5.582, 3.924], [6.942, 0.778, 5.495], [11.078, 2.907, 5.36], [4.507, 1.997, 5.867], [0.36, 3.316, 2.985], [9.585, 1.856, 10.609], [3.44, 4.09, 8.664], [10.063, 5.938, 7.772], [10.976, 6.049, 5.304], [0.173, 1.863, 7.927], [7.079, 5.599, 1.716]], "Ta": [[7.417, 0.391, 8.697], [8.058, 2.32, 5.682], [1.656, 6.454, 2.108], [2.875, 5.738, 7.628], [5.091, 2.632, 3.895], [0.961, 10.042, 3.848], [1.386, 6.949, 5.281], [9.05, 5.801, 2.38], [0.215, 1.137, 6.192], [4.62, 3.006, 7.477], [10.328, 4.014, 10.751], [6.053, 4.179, 0.717], [6.421, 7.643, 10.377], [4.765, 10.355, 3.419], [0.122, 6.867, 8.933], [9.132, 9.242, 1.663], [10.348, 2.071, 3.508], [9.955, 9.12, 6.763], [1.117, 9.622, 0.203], [6.515, 10.189, 5.976], [8.224, 1.282, 0.595], [9.232, 5.819, 6.001], [5.484, 6.645, 5.978], [3.324, 8.919, 9.298]]}}, "structure_relaxed_by_dft": {"cubic_cell_side_angstrom": 11.129, "positions_angstrom": {"Hf": [[3.141, 0.239, 6.39], [10.362, 0.881, 8.831], [5.782, 7.194, 2.088], [1.485, 3.627, 4.581], [7.328, 4.485, 8.36], [2.472, 4.174, 10.677]], "O": [[5.744, 8.153, 6.429], [9.491, 0.816, 4.966], [8.675, 10.936, 9.584], [3.02, 9.797, 10.703], [0.57, 10.961, 9.818], [8.598, 7.64, 6.045], [8.63, 3.901, 6.629], [3.817, 7.016, 2.527], [5.159, 6.805, 0.158], [10.117, 8.349, 8.697], [1.613, 5.387, 9.21], [7.847, 9.884, 7.314], [7.114, 6.412, 8.909], [9.524, 1.298, 1.637], [4.147, 3.483, 0.43], [8.649, 1.548, 7.624], [6.49, 3.216, 5.206], [3.378, 1.394, 8.097], [8.566, 5.389, 4.158], [2.961, 9.761, 7.708], [8.087, 10.373, 1.229], [6.592, 0.871, 10.079], [1.46, 8.456, 1.608], [6.299, 2.528, 8.005], [5.312, 8.997, 9.402], [5.244, 1.059, 3.048], [5.405, 9.153, 1.911], [1.074, 10.872, 1.468], [3.05, 10.252, 3.09], [1.786, 4.739, 6.289], [7.731, 8.07, 0.083], [5.656, 3.836, 2.655], [0.409, 0.632, 3.684], [3.416, 3.47, 4.015], [4.595, 4.696, 6.823], [10.585, 5.78, 10.481], [6.979, 5.654, 6.544], [6.279, 4.202, 10.049], [2.063, 5.606, 0.859], [10.392, 9.01, 0.207], [3.368, 6.714, 5.906], [1.984, 1.798, 5.536], [10.417, 10.706, 7.12], [1.472, 8.084, 9.779], [0.765, 3.223, 10.737], [4.468, 10.334, 5.232], [9.34, 4.232, 1.343], [3.844, 6.915, 8.632], [10.067, 6.883, 1.886], [11.123, 8.346, 5.987], [6.589, 9.755, 4.172], [5.522, 10.949, 7.557], [8.53, 2.766, 3.783], [7.101, 2.279, 0.9], [1.465, 10.52, 5.451], [1.409, 6.964, 7.43], [1.564, 8.127, 3.999], [5.755, 6.482, 4.075], [7.797, 7.592, 2.591], [8.946, 4.132, 9.367], [10.33, 9.423, 2.941], [1.669, 5.645, 3.823], [7.026, 0.726, 5.796], [10.824, 2.779, 5.173], [4.451, 1.867, 5.851], [0.431, 3.259, 2.816], [9.582, 1.984, 10.407], [3.455, 3.933, 8.81], [10.025, 5.96, 7.729], [10.784, 5.893, 5.238], [0.38, 1.774, 7.527], [6.974, 5.482, 1.37]], "Ta": [[7.172, 0.517, 8.335], [8.17, 2.251, 5.602], [2.049, 6.788, 2.312], [2.883, 5.53, 7.672], [5.103, 2.723, 4.014], [1.125, 9.998, 3.213], [1.253, 6.894, 5.455], [8.658, 5.779, 2.368], [0.183, 0.907, 5.819], [4.484, 2.747, 7.541], [10.118, 3.916, 10.802], [5.994, 3.777, 0.716], [6.367, 7.587, 10.108], [4.924, 10.349, 3.262], [0.13, 6.754, 9.01], [9.174, 8.774, 1.595], [10.203, 2.013, 3.206], [9.683, 8.936, 7.015], [1.106, 9.722, 11.101], [6.319, 9.959, 6.031], [8.206, 0.815, 0.194], [9.038, 5.773, 6.027], [5.346, 6.422, 5.832], [3.39, 8.766, 9.158]]}}, "run_times": ["melt and quench on the learned potential PET-MAD-S 1.6 (with VASP's single points, to correct its pressure), 6 runs (102 atoms): 7,926 to 8,830 s each on 4 vCPUs (AMD EPYC).", "r²SCAN+rVV10 relaxation in VASP, 6 runs (102 atoms): 422 to 2,785 s each on 16 vCPUs (AMD EPYC, Intel Xeon).", "r²SCAN response to a field in VASP, 4 runs (102 atoms): 1,777 to 3,936 s each on 16 vCPUs (AMD EPYC, Intel Xeon).", "r²SCAN+rVV10 force constants in VASP, 4 runs (102 atoms): 563 to 966 s each on 16 vCPUs (AMD EPYC).", "r²SCAN+rVV10 elastic constants in VASP, 6 runs (102 atoms): 914 to 1,837 s each on 16 vCPUs (AMD EPYC).", "HSE06 levels in VASP, 4 runs (102 atoms): 333 to 420 s each on 16 vCPUs (AMD EPYC).", "r²SCAN optical spectrum in VASP, 4 runs (102 atoms): 875 to 1,148 s each on 16 vCPUs (AMD EPYC)."]}